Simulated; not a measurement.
{"formula": "Mo2RuB2", "space_group": "Pnnm", "property": "Bader charges", "method": {"name": "r²SCAN, with Bader's analysis of the density", "program": "our DFT code", "known_error": "In our tests on over 100 crystals, our DFT code's and VASP's mean charges of an element differed by 0.01 e in the median, and by about 0.3 e at most, in perchlorates, where our DFT code's match a calculation with all the electrons."}, "notes": ["Sites are numbered by element in the order of the structure's list, and are given only where an element's atoms differ by 0.05 e or more.", "A Bader charge is not an oxidation state: in a salt it's usually smaller, and in an alloy it also counts how the atoms share the space.", "Our own script averages the atoms' charges, and gives any maximum of the density on a bond between two like atoms of a non-metal or metalloid to those atoms.", "Electrons between the atoms, as in an electride, count as an atom's unless the density has a maximum there."], "structure": {"cell": {"a": 7.473, "b": 9.578, "c": 3.077}, "sites": [["Mo", "4g", 0.0775, 0.1389, 0], ["Mo", "4g", 0.3075, 0.8693, 0], ["Ru", "4g", 0.1187, 0.6069, 0], ["B", "4g", 0.3788, 0.2662, 0], ["B", "4g", 0.3857, 0.46, 0]], "relaxed_in": "r²SCAN", "starting_structure": "a calculated one from the Materials Project"}, "values": {"mean_charges_e": {"Mo": 0.84, "Ru": -0.38, "B": -0.65}, "charges_of_unlike_sites_e": {"Mo1": 0.87, "Mo2": 0.81, "B1": -0.6, "B2": -0.69}, "mean_basin_volumes_Å3": {"Mo": 12.3, "Ru": 14.9, "B": 7.7}}, "ground_state": {"method": "r²SCAN", "program": "our DFT code", "energy_above_hull_meV_per_atom": 15, "magnetic_order": "none"}, "run_times": {"this_property": ["Our DFT code, r²SCAN single point with Bader charges (20 atoms, 400 k-points): 22 s on 16 vCPUs (AMD EPYC)."]}}